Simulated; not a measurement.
{"formula": "BaZrWN4", "space_group": "P2_1/m", "property": "Bader charges", "method": {"name": "r²SCAN, with Bader's analysis of the density", "program": "our DFT code", "known_error": "In our tests on over 100 crystals, our DFT code's and VASP's mean charges of an element differed by 0.01 e in the median, and by about 0.3 e at most, in perchlorates, where our DFT code's match a calculation with all the electrons."}, "notes": ["Sites are numbered by element in the order of the structure's list, and are given only where an element's atoms differ by 0.05 e or more.", "A Bader charge is not an oxidation state: in a salt it's usually smaller, and in an alloy it also counts how the atoms share the space.", "Our own script averages the atoms' charges, and gives any maximum of the density on a bond between two like atoms of a non-metal or metalloid to those atoms.", "The values leave out spin–orbit coupling.", "The remaining notes are on the crystal's structure and ground state.", "The gap in r²SCAN is typically 20 to 30% too narrow, by our tests."], "structure": {"cell": {"a": 5.772, "b": 5.906, "c": 7.399, "beta": 108.72}, "sites": [["Ba", "2e", 0.2191, 0.25, 0.4386], ["Zr", "2e", 0.3191, 0.25, 0.9673], ["W", "2e", 0.7728, 0.25, 0.8462], ["N", "2e", 0.001, 0.25, 0.077], ["N", "2e", 0.9729, 0.25, 0.6933], ["N", "4f", 0.4559, 0.5122, 0.177]], "relaxed_in": "r²SCAN", "starting_structure": "a calculated one from the Alexandria database"}, "values": {"mean_charges_e": {"Ba": 1.52, "Zr": 2.37, "W": 2.33, "N": -1.56}, "charges_of_unlike_sites_e": {"N1": -1.44, "N2": -1.58, "N3": -1.6}, "mean_basin_volumes_Å3": {"Ba": 26.9, "Zr": 11.7, "W": 11.8, "N": 17.3}}, "ground_state": {"method": "r²SCAN", "program": "our DFT code", "energy_above_hull_meV_per_atom": 52, "magnetic_order": "none"}, "run_times": {"this_property": ["Our DFT code, r²SCAN single point with Bader charges (14 atoms, 160 k-points): 33 s on 4 vCPUs (AMD EPYC)."]}}